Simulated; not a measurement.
{"formula": "Sr2AlGe", "space_group": "Amm2", "property": "optical response and colour of a metal", "method": {"name": "r²SCAN", "program": "dft", "known_error": "In our tests on 21 metals, its reflectance near 633 nm missed the measured one by 4 percentage points in the median, but by 19 to 28 in copper, TiN and AuAl₂, and in an earlier test by 38 in VN."}, "notes": ["The spectrum is that of independent particles, without local fields or spin–orbit coupling. The free electrons' damping isn't calculated, but taken as 0.1 eV. The transitions between bands are smeared by 0.1 eV, and their lifetimes, which would smooth peaks and dips, are left out.", "A reflectance is a flat surface's at normal incidence, and the colour is that of its mirror reflection in daylight. They and ε are means over polarisations. The film is free-standing and has that mean ε, and the sunlight is AM1.5G. The sphere is far smaller than the wavelength, and a value for a range is a mean over photon energy. The dip is the lowest clear local minimum from 390 to 750 nm, and its place is only rough.", "The lowest plasmon is taken as the first energy at which ε₁ rises through zero with an ε₂ under 2, or under 5 if that zero is sharp. The strongest peak of energy loss can lie far higher. Over 8 eV ε₁ often grazes zero, so the plasmon can be many eV wide, and another zero could have counted. Its energy hasn't been tested against measurement."], "values": {"unscreened_plasma_energy_of_free_electrons_eV": 2.15, "least_unscreened_plasma_energy_over_polarisations_eV": 0.9, "polarisation_of_plasmon_and_onset": "along b", "lowest_plasmon_eV": 11.48, "interband_onset_eV": 0.38, "reflectance_percent": {"450 nm": 43, "550 nm": 37, "633 nm": 47, "650 nm": 48}, "permittivity_at_633_nm": {"ε1": 3.9, "ε2": 16}, "dip_in_reflectance": {"wavelength_nm": 540, "reflectance_percent": 37}, "interband_ε2": {"0.5 eV": 1.9, "0.75 eV": 5.2, "1 eV": 8.8, "1.25 eV": 13, "1.5 eV": 13, "2 eV": 15, "3 eV": 11, "5 eV": 5.8}, "colour_CIELAB": {"L*": 70, "a*": 7, "b*": -3, "C*": 8}, "sunlight_absorbed_by_an_opaque_piece_percent": 57, "daylight_through_a_10_nm_film_percent": 34, "width_of_hyperbolic_range_eV": 0.34, "absorption_of_a_small_sphere_in_water_um2_per_um3": {"400 to 700 nm": 16, "700 to 1350 nm": 5.2}, "mean_interband_ε2_from_800_to_2500_nm": 8.7}, "structure": {"cell": {"a": 4.305, "b": 4.797, "c": 11.97}, "sites": [["Sr", "2a", 0, 0, 0], ["Sr", "2b", 0.5, 0, 0.282], ["Al", "2a", 0, 0, 0.6979], ["Ge", "2b", 0.5, 0, 0.5722]], "relaxed_in": "r²SCAN", "starting_structure": "a guess, made by putting other elements into a known structure and scaling its cell"}, "ground_state": {"method": "r²SCAN", "program": "dft", "energy_above_hull_meV_per_atom": 32, "magnetic_order": "none"}, "notes_on_the_results": {"notes": ["The free electrons' plasma energy is 2.15 eV (1.6 along a, 3.2 along b and 0.9 along c). The plasmon is given for light polarised along b, where the crystal conducts best. That polarisation's ε₁ first rises through zero at 1.18 eV, but with an ε₂ of 4.8 that is too damped to count as a plasmon. With such a loss a zero counts only if its width is under a fifth of its energy, and this one's width is 0.37 eV. The lowest zero that is sharp, or has little loss, is the plasmon at 11.48 eV.", "Up to 8 eV, the mean ε₂ of the transitions between bands has a local peak of 18 at 1.8 eV. For light polarised along b, the ε₂ of the transitions between bands first reaches 1 at 0.38 eV. A clear window, in which it stays under 1 just above the plasmon, is looked for only where the plasmon lies under 5 eV.", "At 633 nm, by axis, ε is −4.7 + 19i along a, 3.0 + 8.9i along b and 13 + 19i along c. Depending on the polarisation, it reflects 58% along a, 35% along b and 48% along c, a contrast of 23 points.", "Between 0.5 and 5 eV, a small sphere of it in water absorbs with its most prominent peak at 2.16 eV, where its cross-section for each volume is 16 μm² per μm³ and ε is 2.4 + 6.1i for the polarisation that absorbs most. By 5 eV that cross-section has risen further, to 81. The sphere's plasmon needs ε₁ near −3.5 and a small ε₂.", "From 0.3 eV, the lowest energy that is looked at, to 0.64 eV the crystal is hyperbolic: ε₁ is negative for one polarisation and positive for another, and in both larger in size than ε₂. The loss matters least at 0.40 eV, where ε is 7.7 + 4.3i along a, −47 + 17i along b and 13 + 3.4i along c. Its upper end is set by the negative ε₁, and just beyond it ε is −7.6 + 8.1i along b."]}, "run_times": {"this_property": ["r²SCAN single point with independent-particle optics (4 atoms, 480 k-points, 240-point k-mesh for the optics, 63 bands, k·p interpolation between the k-points): 66 s on 4 vCPUs (Intel Xeon)."]}}